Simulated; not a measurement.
{"formula": "Li4P2S6", "space_group": "P-3m1", "property": "point defect", "of": {"defect": "P vacancy", "site": ["P", "2d", "1/3", "2/3", 0.8239]}, "method": {"name": "r²SCAN supercell at one k-point, searched from several starting structures in PBEsol, corrected for its size, and set against HSE06's band edges", "program": "VASP 6.6.1, with our DFT code for the band edges and the permittivity, and pydefect 0.10.1 for the correction"}, "notes": ["The remaining notes are on the crystal's structure and ground state.", "The gap in r²SCAN is typically 20 to 30% too narrow, by our tests."], "caution": "Some of these results are doubtful; see the notes after them.", "values": {"host_band_gap_eV": 3.72, "stable_charges": [1, -1], "further_charges_may_be_stable": true, "transition_levels": [{"charges": "+1/-1", "above_valence_band_eV": 2.21, "below_conduction_band_eV": 1.52}], "formation_energy_with_fermi_level_at_valence_band_top_eV": {"+3": 0.49, "+2": 0.25, "+1": -0.21, "0": 2.04, "-1": 4.2}, "formation_energy_with_fermi_level_in_mid_gap_eV": 1.65, "growth_for_these_energies": {"favours_the_defect": "most", "chemical_potentials_from_elements_at_0_K_eV": {"P": -1.18}, "in_equilibrium_with": ["elemental S", "solid Li₃PS₄ from OQMD"]}, "opposite_growth": {"chemical_potentials_from_elements_at_0_K_eV": {"P": 0.0}, "in_equilibrium_with": ["elemental P"], "adds_to_formation_energy_eV": 1.18}, "capture_of_a_carrier": {"charge_before": -1, "captures": "hole", "zero_phonon_line_eV": 2.16, "relaxation_energy_eV": 0.81, "mean_phonon_energy_meV": 34, "huang_rhys_factor": 23.8, "classical_barrier_to_nonradiative_capture_eV": 0.56, "emission_peak_if_radiative_eV": 1.35, "emission_width_at_300_K_eV": 0.51}}, "structure": {"cell": {"a": 10.541, "c": 6.608}, "sites": [["Li", "6g", 0.3331, 0, 0], ["Li", "6h", 0.3335, 0, 0.5], ["P", "2c", 0, 0, 0.3302], ["P", "2d", "1/3", "2/3", 0.1654], ["P", "2d", "1/3", "2/3", 0.8239], ["S", "6i", 0.1082, 0.8918, 0.7412], ["S", "6i", 0.2253, 0.7747, 0.2392], ["S", "6i", 0.4416, 0.5584, 0.7534]], "relaxed_in": "r²SCAN", "starting_structure": "a calculated one from the Materials Cloud three-dimensional crystals database, as copied in the data set Massive Atomic Diversity"}, "ground_state": {"method": "r²SCAN", "program": "our DFT code", "energy_above_hull_meV_per_atom": 0, "magnetic_order": "none"}, "notes_on_the_results": {"notes": ["Charges from +3 to −1 were calculated, in a supercell of 72 atoms whose images lie 10.5 Å apart. There, at one mean-value k-point, away from Γ, VASP relaxed 20 defect structures with PBEsol, and then, with r²SCAN, the best at each charge that the defect held. A relaxation stops, often at its first step in the second functional, once it is predicted to gain under 4 meV more in the first or 8 meV in the second, and that gain is counted. One that runs out of steps may have up to 50 meV left. The size correction (after Kumagai and Oba) uses a static permittivity of 9.2 to 11.3 by axis. Of three sites it is on the one that is lowest at a charge of +1, by 0.00 and 0.02 eV in PBEsol. Its other charges were started only there, and on another site its levels may differ.", "Aligned by the mean electrostatic potential, HSE06's valence-band top lies 0.45 eV below r²SCAN's, and its conduction-band bottom 0.19 eV above r²SCAN's, whose gap is 3.08 eV with the supercell's settings. Unless it is said below, a deep level stays put while those edges move, so its depth changes by that edge's shift.", "The level (+1/−1) takes more than one electron at once, but there the charge 0 lies 0.04 eV higher, so near that a negative U isn't shown.", "At a charge of +1, one S atom nearby moves 2.0 Å, into the empty site, and then has 2 S at 2.04 Å and 1 P at 2.31 Å. At a charge of −1, one S atom nearby moves 2.0 Å, into the empty site, and then has 2 S at 2.07 Å.", "At a charge of +3 it or the atoms near it can rearrange, but the best such structure that was found misses being stable by 0.70 eV where it comes nearest: one S atom nearby moves 2.5 Å, into the empty site, and then has 2 S at 1.94 to 2.05 Å, while one other S atom moves 1.7 Å towards the site, and 4 atoms have between them formed 2 S–S bonds of 1.94 to 2.05 Å and 1 P–S bond of 2.18 Å.", "At a charge of −1 the defect can capture a hole from the valence-band top, which frees 2.16 eV. The atoms then move, by 3.5 amu^½ Å in mass-weighted distance, and give 0.81 eV to phonons, so the emission peaks at 1.35 eV. Of that relaxation, 0.16 eV is the correction for the cell's size, mostly for the ions' polarisation beyond it. The motion and its forces are only those within the cell. By the forces that set off that motion, the phonons' mean energy is 34 meV, and so the Huang–Rhys factor is 24. That makes the band 0.39 eV wide at half its height in the cold, and 0.51 eV at 300 K. The two states' parabolas cross 0.56 eV up, which is the classical barrier to capture without light. Any error in HSE06's gap passes into these energies. This capture is at the level (0/−1), 2.16 eV above the valence-band top and 1.56 eV below the conduction-band bottom. That isn't among the levels above, since the state at a charge of 0 misses being stable by 0.04 eV where it comes nearest. In that state, with one unpaired electron and 64% of the atoms' spin on one P and one S, one S atom nearby moves 1.9 Å, into the empty site, and then has 2 S at 2.06 Å. Stiff modes rule the phonons' mean energy, so the Huang–Rhys factor is a lower bound. In our tests in GaN, this method's emission peaks were 0.15 to 0.9 eV too low.", "A separate search, for the crystal's doping limits, found this defect lower, with a formation energy at the valence-band top of 10.43 eV at a charge of −3, 13.83 eV at −4 and 17.56 eV at −5, though perhaps on another site. So a stable charge or a level may be missing or wrong here.", "With the Fermi level less than 0.21 eV above the valence-band top its energy is below zero, so it would form until it had pushed the Fermi level back.", "At a charge of +1 it has in effect become S on P's site beside a vacancy of S. No barrier to that change was calculated, so a plain vacancy may persist, with other levels. Only the nearest neighbours are listed, so longer bonds may be left out. HSE06 often makes so wide a gap too narrow, by a few tenths of an eV or, in the widest, by over 2 eV, so levels may lie further from one edge or both than is given, and one just inside the true gap may be missed. The edges' error also passes into the formation energies of charged states, and of those with a shallow or localised carrier.", "The remaining notes are on the crystal's structure and ground state.", "Learned potentials relaxed some other structures of this formula and put them higher, and DFT didn't calculate them, so one may still be lower."], "on_the_method": {"known_error": "This sort of defect wasn't checked systematically, but donors' levels deeper than 0.1 eV were 0.4 eV from measured ones on average, and anion vacancies' 0.6 eV; formation energies were 0.5 eV off for Schottky and Frenkel pairs, nearly all in halides, and a like calculation of neutral oxygen vacancies was 0.8 eV off."}}, "run_times": {"this_property": ["Our DFT code, r²SCAN single point (36 atoms, 18 k-points): 13 s on 4 vCPUs (Intel Xeon).", "Our DFT code, HSE06 single point with band energies (36 atoms, 9 k-points, bands at 2 k-points): 2.0 min on 16 vCPUs (Intel Xeon).", "Our DFT code, r²SCAN single point with band energies (36 atoms, 36 k-points, bands at 4 k-points): 13 s on 16 vCPUs (AMD EPYC).", "Our DFT code, r²SCAN DFPT Γ-point phonons, permittivity and Born charges with their ground state (36 atoms, 18 k-points, further k-points of its own for the field's response): 63 s on 16 vCPUs (Intel Xeon).", "pydefect, finite-size charge corrections, 22 runs: 2 to 3 s each on 4 vCPUs, summing to 52 s.", "Its runs, timed or not, include those on the perfect crystal, and any on an element, but not those behind its hull of competing phases."]}}